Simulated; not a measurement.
{"formula": "Li2GeVO5", "space_group": "P4/nmm", "property": "effective masses", "method": {"name": "r²SCAN+U without spin–orbit coupling or phonons, as the bare bands' conductivity masses, averaged over each edge's carriers at 300 K", "program": "The DFT code and BoltzTraP2 26.3.1"}, "notes": ["A carrier's mass is the harmonic mean over directions.", "The distance to the next band is the least at one k-point, among the states within 0.1 eV of the edge.", "The masses are averaged over magnetic domains.", "The moments are held in their order, which a real crystal may have lost at 300 K. Another order, even of nearly the same energy, can halve or double a heavy mass.", "These masses can depend strongly on the U, and with the same U two codes differed by a quarter in one of our tests. Real carriers in such a crystal may hop as small polarons, which are left out.", "The remaining notes are on the crystal's structure and ground state.", "r²SCAN+U can choose the wrong magnetic order, or give one to a crystal that really has none.", "A U can give moments to a compound with one d electron that really has none, as it does the metal SrVO₃, and VO₂, whose ions really pair."], "caution": "Some of these results are doubtful; see the notes after them.", "structure": {"origin_choice": 2, "cell": {"a": 6.508, "c": 4.511}, "sites": [["Li", "4d", 0, 0, 0], ["Ge", "2b", 0.75, 0.25, 0.5], ["V", "2c", 0.25, 0.25, 0.4046], ["O", "2c", 0.25, 0.25, 0.7672], ["O", "8i", 0.25, 0.5356, 0.2655]], "relaxed_in": "r²SCAN+U (U = 1 eV on V)", "starting_structure": "a calculated one from the Materials Project"}, "values": {"electron_mass_mₑ": 3.5, "electron_masses_by_direction_mₑ": {"in the ab plane": 3.5, "along c": 3.7}, "electron_density_of_states_mass_mₑ": 4.4, "effective_density_of_conduction_states_at_300_K_per_cm3": 2.4e+20, "distance_to_the_next_conduction_band_of_its_spin_eV": 0.0, "hole_mass_mₑ": 41, "hole_masses_by_direction_mₑ": {"in the ab plane": 44, "along c": 37}, "hole_density_of_states_mass_mₑ": 18, "effective_density_of_valence_states_at_300_K_per_cm3": 1.9e+21, "distance_to_the_next_valence_band_of_its_spin_eV": 0.0}, "ground_state": {"method": "r²SCAN+U", "program": "dft", "energy_above_hull_meV_per_atom": 3, "magnetic_order": "antiferromagnetic", "kind_of_order_is_decided_in_this_method": false}, "notes_on_the_results": {"notes": ["The gap of these bands, 2.07 eV, is well under HSE06's, 3.74, but HSE06 can overstate the gaps of such compounds, so either may be the nearer.", "The magnetic cell is twice as large as the crystal's primitive cell. That folds the bands, so the next band can be the same one, brought from another wavevector.", "A check of the slopes at some points suggests that the interpolation makes the holes about 8% too heavy.", "The remaining notes are on the crystal's structure and ground state.", "The magnetic order is undecided, since the lowest states are too close to rank with confidence.", "The gap depends on the order: in r²SCAN+U and on the same k-points, another state, with a net moment of 1.0 μB per formula unit, has a gap that is 0.28 eV narrower."], "on_the_method": {"known_error": "We have no test on magnets or on bands as narrow as its electrons' and holes', whose masses depend strongly on the functional and the U, and whose real carriers often hop as small polarons."}}, "run_times": {"this_property": ["r²SCAN+U single point with band energies, 5 runs (36 atoms, 96 k-points, spin-polarised): from 26 s (bands at 39 k-points) to 1.9 min (bands at 320 k-points) on 16 vCPUs (AMD EPYC), summing to 5.8 min.", "BoltzTraP2, band interpolation and Boltzmann transport (36 atoms, 12 bands, 242 irreducible k-points): 5 s on 4 vCPUs (AMD EPYC).", "Together these used 92 vCPU-minutes."]}}